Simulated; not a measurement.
{"formula": "Y5In4Al", "space_group": "P4/mmm", "property": "electric field gradients and quadrupole couplings", "method": {"name": "r²SCAN", "program": "dft", "known_error": "In our tests on 74 crystals, 83 quadrupole couplings of various elements lay typically 10% from the measured ones, and within 25% four times in five, though small ones can be far off."}, "notes": ["The gradients are for atoms at rest. Vzz is the tensor's principal value of largest size. A coupling is the size of eQVzz/h, for the isotope's tabulated quadrupole moment Q (Stone, IAEA, INDC(NDS)-0833, 2021). A site's number counts its element's sites in the structure's order.", "Spin–orbit coupling is left out, which can move the gradients at and beside In. In our tests it moved some heavy elements' by next to nothing, and Bi's in Bi₂Se₃ by over half."], "caution": "The crystal's structure or ground state is in some doubt; see the notes after the results.", "structure": {"cell": {"a": 3.705, "c": 18.834}, "sites": [["Y", "1a", 0, 0, 0], ["Y", "2g", 0, 0, 0.2044], ["Y", "2g", 0, 0, 0.4066], ["In", "2h", 0.5, 0.5, 0.1022], ["In", "2h", 0.5, 0.5, 0.3056], ["Al", "1d", 0.5, 0.5, 0.5]], "relaxed_in": "r²SCAN", "starting_structure": "a calculated one from the Alexandria database"}, "values": {"sites": {"Y1": {"Vzz_1e21_V_per_m2": 0.24, "asymmetry": 0.0}, "Y2": {"Vzz_1e21_V_per_m2": 0.31, "asymmetry": 0.0}, "Y3": {"Vzz_1e21_V_per_m2": 0.06, "asymmetry": 0.0}, "In1": {"Vzz_1e21_V_per_m2": -1.6, "asymmetry": 0.0, "isotope": "115In", "quadrupole_coupling_size_MHz": 29.9, "highest_NQR_line_MHz": 4.98}, "In2": {"Vzz_1e21_V_per_m2": -0.31, "asymmetry": 0.0, "isotope": "115In", "quadrupole_coupling_size_MHz": 5.7, "highest_NQR_line_MHz": 0.95}, "Al": {"Vzz_1e21_V_per_m2": 0.1, "asymmetry": 0.0, "Vzz_axis": "along c", "isotope": "27Al", "quadrupole_coupling_size_MHz": 0.371, "highest_NQR_line_MHz": 0.111}}}, "ground_state": {"method": "r²SCAN", "program": "dft", "energy_above_hull_meV_per_atom": 41, "magnetic_order": "none"}, "notes_on_the_results": {"notes": ["By Löwdin's projections, Al's p orbital along the axis of Vzz holds 0.76 electrons, and the two across it 0.77 each on average. These counts move charge from anions to cations, so they compare only between sites with like neighbours, and to about 0.03 electron. In our tests an imbalance of under 0.2 electron followed the gradient poorly.", "At Y1, Y2, Y3, In1 and In2, a coarser mesh of k-points may change the gradient by up to a quarter, or by 0.04 × 10²¹ V/m² where it is small.", "The remaining notes are on the crystal's structure and ground state.", "Started from a learned potential's guess instead, DFT relaxes the crystal into another form, with space group P4/mmm and 25.77 Å³ per atom, which is 4 meV per atom lower."]}, "run_times": {"this_property": ["r²SCAN single point with electric field gradients, 2 runs (10 atoms): 8 s (864 k-points) and 13 s (1,452 k-points) on 16 vCPUs (AMD EPYC).", "r²SCAN single point (10 atoms, 507 k-points): 14 s on 4 vCPUs (AMD EPYC).", "Together these used 6.5 vCPU-minutes."]}}